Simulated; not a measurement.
{"formula": "YbAgGe", "space_group": "P-62m", "property": "phonon-limited electrical resistivity", "method": {"name": "An attempt at harmonic phonons and their coupling to each spin's electrons by linear response in PBEsol, without spin–orbit coupling", "program": "dft", "known_error": "It leaves out magnons and disorder of the spins, and in our tests it gave 0.24 to 0.79 times the measured resistivities of seven magnets that are ordered at 300 K, and Fe's current a polarisation of 21%, against 77% measured in a film (arXiv:2412.20531), but no crystal in those tests has f electrons among its bands."}, "notes": ["It's in PBEsol since we don't run r²SCAN's linear response on magnets.", "The remaining notes are on the crystal's structure and ground state.", "r²SCAN binds trivalent Yb too weakly, by about 0.6 eV for each Yb atom beyond its usual error, and divalent YbCl₂ by 0.4, in our tests against measurement. It also puts Yb's filled 4f levels too high, which narrows the gap of a compound of divalent Yb or closes it."], "caution": "The crystal's structure or ground state is in some doubt; see the notes after the results.", "structure": {"cell": {"a": 7.108, "c": 4.239}, "sites": [["Yb", "3f", 0.4215, 0, 0], ["Ag", "3g", 0.7535, 0, 0.5], ["Ge", "1a", 0, 0, 0], ["Ge", "2d", "1/3", "2/3", 0.5]], "relaxed_in": "r²SCAN", "starting_structure": "a measured one from the Crystallography Open Database"}, "values": {"resistivity_300K_microohm_cm": null}, "measured": ["The measured Néel temperature is 0.95 ± 0.05 K, by resistivity and heat capacity, on a single crystal (Morosan et al., arXiv:cond-mat/0309327, 2003)."], "ground_state": {"method": "r²SCAN", "program": "dft", "energy_above_hull_meV_per_atom": 0, "magnetic_order": "ferromagnetic", "kind_of_order_is_decided_in_this_method": false}, "notes_on_the_results": {"notes": ["No value is given. PBEsol loses its moments, so the response would be of another state than the ground state's. Either state may be the real one. PBEsol treats the f electrons of Yb as ordinary band electrons, which is wrong where they are nearly localised. Semilocal functionals put Yb's filled 4f levels too high, which makes metals of some of its compounds that are really insulators, and this may be one.", "The remaining notes are on the crystal's structure and ground state.", "The magnetic order is undecided, since the lowest states are too close to rank with confidence. DFT often gives a metal weak moments that the real one lacks, so this one's may not be real.", "Spin–orbit coupling takes the ground state's density of states at the Fermi level from 1.73 to 2.12 per eV per atom. So large a change may come from a sharp peak, and is then unreliable.", "Spin–orbit coupling takes the ground state's largest spin moment from 0.39 to 0.24 μB."]}, "run_times": {"this_property": ["PBEsol single point, 3 runs (9 atoms): from 11 s (96 k-points, spin-polarised) to 24 s (588 k-points, spin-polarised) on 4 vCPUs (AMD EPYC), summing to 49 s.", "PBEsol relaxation (9 atoms, 243 k-points, 6 steps): 21 s on 4 vCPUs (AMD EPYC).", "Together these used 4.7 vCPU-minutes."]}}